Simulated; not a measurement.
{"formula": "KAgAl2Br8", "space_group": "P-3", "property": "relaxed structure and formation energy", "method": {"name": "r²SCAN+rVV10", "program": "dft"}, "notes": ["A learned potential took the relaxation's first steps, and DFT finished it. No distortion of lower symmetry was looked for, except any that an order of spins or orbitals brings, so the crystal may be unstable against one.", "The hull is built from a list of measured and predicted phases of these elements, in the same method. Most of those were relaxed by a learned potential and then loosely by DFT, which in a few left the potential's cell as it was.", "In our tests the cohesive energies of 22 transition metals missed by 0.4 eV per atom on average, and a compound carries its elements' errors in proportion.", "A label such as Br1 counts that element's sites, in the structure's order.", "The formation energy is relative to bcc K, fcc Ag, fcc Al and solid Br₂.", "Our list of phases has no other structure of this formula, so none was compared.", "r²SCAN+rVV10 puts Cu's and Ag's filled d levels too high, so such a compound's gap is typically 1 to 2 eV too narrow, and can close."], "structure": {"cell": {"a": 6.654, "c": 9.606}, "sites": [["K", "1a", 0, 0, 0], ["Ag", "1b", 0, 0, 0.5], ["Al", "2d", "1/3", "2/3", 0.2464], ["Br", "2d", "1/3", "2/3", 0.0067], ["Br", "6g", -0.0006, 0.3381, 0.3195]], "relaxed_in": "r²SCAN+rVV10", "before_relaxation": {"source": "a calculated one from the Alexandria database", "space_group": "P-3", "cell": {"a": 6.881, "c": 10.016}, "sites": [["K", "1a", 0, 0, 0], ["Ag", "1b", 0, 0, 0.5], ["Al", "2d", "1/3", "2/3", 0.2485], ["Br", "2d", "1/3", "2/3", 0.0166], ["Br", "6g", 0.0137, 0.3394, 0.3193]]}}, "values": {"formation_energy_eV_per_atom": -1.27, "energy_above_hull_meV_per_atom": 6, "cohesive_energy_eV_per_atom": 3.22, "band_gap_eV": 3.65, "gap_is_direct": false, "least_direct_gap_eV": 3.75, "density_g_per_cm3": 3.79, "volume_Å3_per_atom": 30.7, "magnetic_order": "none", "dimensions_of_bonding": 3, "is_polar": false, "nearest_neighbours_Å": {"Al–Br": 2.3, "Ag–Br": 2.84, "K–Br": 3.81}, "neighbours": {"K": "12 Br (6 at 3.81 and 6 at 3.84 Å) [KBr₁₂ cuboctahedron]", "Ag": "6 Br at 2.84 Å [AgBr₆ octahedron, angles 87 to 93°]", "Al": "4 Br (1 at 2.30 and 3 at 2.31 Å) [AlBr₄ tetrahedron]", "Br1": "1 Al at 2.30 Å and 3 K at 3.84 Å", "Br2": "1 Al at 2.31 Å, 1 Ag at 2.84 Å (Al–Br–Ag 124°) and 1 K at 3.81 Å"}, "lowest_mixture_of_other_formulas": [{"formula": "AgAlBr4", "space_group": "P-42c", "share_of_atoms": 0.5, "formation_energy_eV_per_atom": -0.98, "structure_is_by_analogy": true}, {"formula": "KAlBr4", "space_group": "Pnna", "share_of_atoms": 0.5, "formation_energy_eV_per_atom": -1.573, "structure_is_by_analogy": true}], "energy_above_that_mixture_meV_per_atom": 6}, "notes_on_the_results": {"notes": ["Through its 6 Br, Ag shares corners with 6 Al. Through its 4 Br, Al shares corners with 3 Ag. That count leaves out K.", "No moments survive from a start with parallel spins.", "The band gap is indirect, from M to Γ. The least direct gap lies at Γ."], "on_the_method": {"known_error": "On compounds with a large volume per atom in our tests, it missed measured formation enthalpies by 0.06 eV per atom and volumes by 1.7% on average. Its competing phases and elements may have used any of our builds. Put on one zero, their energies agreed within 0.13 meV per atom in nine of ten, but about one magnetic run in fifty ended in another state."}}, "run_times": {"relaxation_and_ground_state": ["The learned potential PET-MAD, first guess at the structure, which DFT may not use (12 atoms): 15 s on 4 vCPUs (AMD EPYC).", "r²SCAN+rVV10 single point (12 atoms, 24 k-points, spin-polarised): 19 s on 4 vCPUs (Intel Xeon).", "r²SCAN+rVV10 relaxation, 2 runs (12 atoms): 11 s (24 k-points, 7 steps) and 12 s (150 k-points, 2 steps) on 16 vCPUs (Intel Xeon).", "r²SCAN+rVV10 single point with band energies (12 atoms, 24 k-points, bands at 39 k-points): 6 s on 16 vCPUs (AMD EPYC).", "r²SCAN+rVV10 single point with band energies (12 atoms, 24 k-points, bands at 25 k-points): 21 s on 4 vCPUs (Intel Xeon).", "Together these used 11 vCPU-minutes."]}}